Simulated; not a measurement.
{"formula": "Sr2Cu3O4Br2", "space_group": "I4/mmm", "property": "infrared spectrum", "method": {"name": "PBEsol+U (U = 7 eV on Cu), from the harmonic vibrations at Γ and the Born charges", "program": "dft", "known_error": "In our tests of r²SCAN on 200 measured infrared and Raman lines of 41 crystals, half of the frequencies were within 1.6% and nine in ten within 7%, soft ones worst, but no intensity was compared with a measurement; none of those tests was on a magnet or was in PBEsol+U."}, "notes": ["Only a few kinds of bond are examined in naming a mode's motion, so it may also stretch others.", "The magnetic order has less symmetry than the atoms, and the modes are averaged over its domains, so any splitting that it causes is left out.", "The lines are at their harmonic, transverse frequencies. Stability away from Γ wasn't calculated. Intensities are areas, averaged over directions and for a mole of the formula as it's written. A relative one has the largest as 100, and is null where symmetry forbids the line. Brackets give the direction of the field that is absorbed. Only the main shares of the kinetic energy are given.", "The remaining notes are on the crystal's structure and ground state.", "r²SCAN can choose the wrong magnetic order, or give one to a crystal that really has none."], "caution": "Some of these results are doubtful; see the notes after them.", "structure": {"cell": {"a": 5.47, "c": 13.479}, "sites": [["Sr", "4e", 0, 0, 0.3705], ["Cu", "2a", 0, 0, 0], ["Cu", "4c", 0, 0.5, 0], ["O", "8h", 0.251, 0.251, 0], ["Br", "4d", 0, 0.5, 0.25]], "relaxed_in": "r²SCAN", "starting_structure": "a measured one from the Crystallography Open Database"}, "values": {"infrared_active_lines": 10, "strongest_line_cm-1": 466, "its_intensity_km_per_mol": 1982, "total_intensity_km_per_mol": 4811, "highest_polar_longitudinal_frequency_cm-1": 625, "lines": [{"frequency_cm-1": 77, "symmetry": "A2u (∥ c)", "relative_intensity": 4, "raman_active": false, "kinetic_energy": "Cu 63%, Br 37%"}, {"frequency_cm-1": 79, "symmetry": "B1g", "relative_intensity": null, "raman_active": true, "kinetic_energy": "Br 100%"}, {"frequency_cm-1": 84, "symmetry": "Eu (⊥ c)", "relative_intensity": 0, "raman_active": false, "kinetic_energy": "Br 62%, Cu 29%"}, {"frequency_cm-1": 87, "symmetry": "Eg", "relative_intensity": null, "raman_active": true, "kinetic_energy": "Br 59%, Sr 41%"}, {"frequency_cm-1": 105, "symmetry": "A2u (∥ c)", "relative_intensity": 0, "raman_active": false, "kinetic_energy": "Cu 64%, Br 30%"}, {"frequency_cm-1": 127, "symmetry": "Eg", "relative_intensity": null, "raman_active": true, "kinetic_energy": "Sr 56%, Br 37%"}, {"frequency_cm-1": 130, "symmetry": "A2u (∥ c)", "relative_intensity": 5, "raman_active": false, "kinetic_energy": "Sr 65%, Cu 31%"}, {"frequency_cm-1": 138, "symmetry": "B2u", "relative_intensity": null, "raman_active": false, "kinetic_energy": "Cu 100%"}, {"frequency_cm-1": 141, "symmetry": "Eu (⊥ c)", "relative_intensity": 17, "raman_active": false, "kinetic_energy": "Sr 67%, Cu 18%"}, {"frequency_cm-1": 171, "symmetry": "Eg", "relative_intensity": null, "raman_active": true, "kinetic_energy": "O 93%"}, {"frequency_cm-1": 178, "symmetry": "A1g", "relative_intensity": null, "raman_active": true, "kinetic_energy": "Sr 100%"}, {"frequency_cm-1": 191, "symmetry": "B1u", "relative_intensity": null, "raman_active": false, "kinetic_energy": "O 100%"}, {"frequency_cm-1": 228, "symmetry": "Eu (⊥ c)", "relative_intensity": 0, "raman_active": false, "kinetic_energy": "Cu 87%"}, {"frequency_cm-1": 289, "symmetry": "A2u (∥ c)", "relative_intensity": 20, "raman_active": false, "kinetic_energy": "O 86%"}, {"frequency_cm-1": 290, "symmetry": "B2g", "relative_intensity": null, "raman_active": true, "kinetic_energy": "O 100%", "motion": "stretches Cu–O"}, {"frequency_cm-1": 308, "symmetry": "Eu (⊥ c)", "relative_intensity": 5, "raman_active": false, "kinetic_energy": "Cu 92%"}, {"frequency_cm-1": 435, "symmetry": "A2g", "relative_intensity": null, "raman_active": false, "kinetic_energy": "O 100%", "motion": "stretches Cu–O"}, {"frequency_cm-1": 466, "symmetry": "Eu (⊥ c)", "relative_intensity": 100, "raman_active": false, "kinetic_energy": "O 73%, Cu 27%", "motion": "stretches Cu–O"}, {"frequency_cm-1": 531, "symmetry": "A1g", "relative_intensity": null, "raman_active": true, "kinetic_energy": "O 100%", "motion": "stretches Cu–O"}, {"frequency_cm-1": 580, "symmetry": "Eu (⊥ c)", "relative_intensity": 90, "raman_active": false, "kinetic_energy": "O 85%", "motion": "stretches Cu–O"}, {"frequency_cm-1": 599, "symmetry": "B1g", "relative_intensity": null, "raman_active": true, "kinetic_energy": "O 100%", "motion": "stretches Cu–O"}]}, "ground_state": {"method": "r²SCAN", "program": "dft", "energy_above_hull_meV_per_atom": 10, "magnetic_order": "ferrimagnetic", "kind_of_order_is_decided_in_this_method": false}, "notes_on_the_results": {"notes": ["In r²SCAN the gap is under 0.3 eV, so the crystal was relaxed again in PBEsol+U, with a U of 7 eV on Cu. These results are for that crystal, and the structure that is given is the one from which it began. The new cell is 2.4% smaller, and its gap on the k-mesh is 0.40 eV.", "By symmetry, the optical modes are 2A1g + 2B1g + B2g + 3Eg, seen in Raman spectra alone; 4A2u + 6Eu, seen in infrared spectra alone; and A2g + B1u + B2u, seen in neither.", "The second strongest line, at 580 cm⁻¹, is 90% as strong as the strongest, so a small error could make them change places.", "The Born charges, as means over directions and each element's atoms, are 2.55 for Sr, 1.95 for Cu, −2.11 for O and −1.25 for Br. A line's dipole needn't follow from the mean Born charges, since their principal values run from 0.51 to 2.75 for Cu and from −2.99 to −1.22 for O.", "The remaining notes are on the crystal's structure and ground state.", "The magnetic order is undecided, since the lowest states are too close to rank with confidence.", "Without a U, the gap in r²SCAN of a compound with moments on an open d shell can be several times too narrow."]}, "run_times": {"this_property": ["PBEsol+U single point, 6 runs (11 atoms, spin-polarised): from 8 s (32 k-points, light settings) to 23 s (256 k-points) on 4 vCPUs (AMD EPYC), summing to 87 s.", "PBEsol+U search for the lowest filling of the orbitals, 2 runs (11 atoms, 16 k-points, spin-polarised, light settings): 5 to 9 s each on 4 vCPUs (AMD EPYC).", "PBEsol+U relaxation (11 atoms, 147 k-points, spin-polarised, 5 steps): 15 s on 16 vCPUs (AMD EPYC).", "PBEsol+U single point with band energies (11 atoms, 200 k-points, bands at 112 k-points, spin-polarised): 14 s on 16 vCPUs (AMD EPYC).", "PBEsol+U single point with band energies (11 atoms, 200 k-points, bands at 45 k-points, spin-polarised): 31 s on 4 vCPUs (AMD EPYC).", "PBEsol+U DFPT Γ-point phonons, permittivity and Born charges with their ground state (11 atoms, 75 k-points, further k-points of its own for the field's response, spin-polarised): 1.8 min on 16 vCPUs (AMD EPYC).", "Together these used 45 vCPU-minutes."]}}